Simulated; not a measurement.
{"formula": "CaPtGeSi2", "space_group": "I4mm", "property": "relaxed structure and formation energy", "method": {"name": "r²SCAN", "program": "dft", "known_error": "On alloys and other crystals with few anions or none in our tests, it missed measured formation enthalpies by 0.05 eV per atom and volumes by 1.5% on average. Its competing phases and elements may have used any of our builds. Put on one zero, their energies agreed within 0.13 meV per atom in nine of ten, but about one magnetic run in fifty ended in another state."}, "notes": ["A learned potential took the relaxation's first steps, and DFT finished it. No distortion of lower symmetry was looked for, except any that an order of spins or orbitals brings, so the crystal may be unstable against one.", "The values with spin–orbit coupling rest on a further run, with no atom moved. All the others leave it out.", "The hull is built from a list of measured and predicted phases of these elements, in the same method. Most of those were relaxed by a learned potential and then loosely by DFT, which in a few left the potential's cell as it was.", "In our tests the cohesive energies of 22 transition metals missed by 0.4 eV per atom on average, and a compound carries its elements' errors in proportion.", "The states at the Fermi level are averaged over about 0.1 eV.", "The formation energy is relative to fcc Ca, fcc Pt, diamond Ge and diamond Si.", "Our list of phases has no other structure of this formula, so none was compared."], "structure": {"cell": {"a": 4.285, "c": 9.996}, "sites": [["Ca", "2a", 0, 0, 0], ["Pt", "2a", 0, 0, 0.3488], ["Ge", "2a", 0, 0, 0.5962], ["Si", "4b", 0, 0.5, 0.2416]], "relaxed_in": "r²SCAN", "before_relaxation": {"source": "a calculated one from the Open Quantum Materials Database", "space_group": "I4mm", "cell": {"a": 4.311, "c": 10.062}, "sites": [["Ca", "2a", 0, 0, 0], ["Pt", "2a", 0, 0, 0.3529], ["Ge", "2a", 0, 0, 0.5997], ["Si", "4b", 0, 0.5, 0.2445]]}}, "values": {"formation_energy_eV_per_atom": -0.643, "energy_above_hull_meV_per_atom": 56, "cohesive_energy_eV_per_atom": 4.84, "band_gap_eV": 0.0, "states_at_fermi_level_per_eV_per_atom": 0.27, "unenhanced_sommerfeld_coefficient_mJ_per_K2_per_mol_of_atoms": 0.63, "density_g_per_cm3": 6.59, "volume_Å3_per_atom": 18.35, "magnetic_order": "none", "formation_energy_with_spin_orbit_eV_per_atom": -0.64, "band_gap_with_spin_orbit_eV": 0.0, "states_at_fermi_level_with_spin_orbit_per_eV_per_atom": 0.25, "dimensions_of_bonding": 3, "is_polar": true, "nearest_neighbours_Å": {"Pt–Si": 2.39, "Pt–Ge": 2.47, "Ca–Ge": 3.18}, "neighbours": {"Ca": "4 Ge at 3.18 Å, 8 Si (4 at 3.23 and 4 at 3.36 Å) and 5 Pt (4 at 3.39 and 1 at 3.49 Å)", "Pt": "4 Si at 2.39 Å, 1 Ge at 2.47 Å and 5 Ca (4 at 3.39 and 1 at 3.49 Å)", "Ge": "1 Pt at 2.47 Å, 4 Si at 2.59 Å and 4 Ca at 3.18 Å", "Si": "2 Pt at 2.39 Å, 2 Ge at 2.59 Å, 4 Si at 3.03 Å and 4 Ca (2 at 3.23 and 2 at 3.36 Å)"}, "lowest_mixture_of_other_formulas": [{"formula": "Ca2Pt3Si5", "space_group": "Ibam", "share_of_atoms": 0.667, "formation_energy_eV_per_atom": -0.881, "structure_is_from": "the Materials Project"}, {"formula": "CaGe2", "space_group": "R-3m", "share_of_atoms": 0.2, "formation_energy_eV_per_atom": -0.56, "structure_is_from": "the Materials Project"}, {"formula": "Ge", "share_of_atoms": 0.067}, {"formula": "Si", "share_of_atoms": 0.067}], "energy_above_that_mixture_meV_per_atom": 56}, "notes_on_the_results": {"notes": ["No moments survive from a start with parallel spins."]}, "run_times": {"relaxation_and_ground_state": ["The learned potential PET-MAD, first guess at the structure, which DFT may not use (5 atoms): 9 s on 4 vCPUs (Intel Xeon).", "r²SCAN single point, 4 runs (5 atoms): from 8 s (128 k-points, spin-polarised) to 12 s (972 k-points) on 4 vCPUs (AMD EPYC), summing to 37 s.", "r²SCAN relaxation (5 atoms, 400 k-points, 6 steps): 14 s on 4 vCPUs (AMD EPYC).", "r²SCAN single point with band energies (5 atoms, 512 k-points, bands at 210 k-points): 17 s on 4 vCPUs (AMD EPYC).", "r²SCAN single point with density of states (5 atoms, 243 k-points, 1,944-point k-mesh for the density of states): 14 s on 4 vCPUs (AMD EPYC).", "r²SCAN+SOC single point with density of states (5 atoms, 243 k-points, 1,944-point k-mesh for the density of states): 15 s on 16 vCPUs (AMD EPYC).", "Together these used 10 vCPU-minutes."]}}